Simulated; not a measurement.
{"series": "on β-Si₃N₄(0001) with 6.0 NH₂ and 6.0 NH per nm²: first a precursor of Zr binds at N–H and loses NMe₂ as HNMe₂; and in this step NH₃ replaces the grafted group's NMe₂ with NH₂, releasing HNMe₂, helped by one NH₃ from the gas, which passes the proton on", "what_changes": "the rest of the precursor", "about": "These values are gathered from the members' own records, and the series may have further members that aren't given here. A pair of members is compared in the methods that have both. The methods disagree on it if two put it in opposite orders, each by more than any stated margin, and it's otherwise too close to tell if one is within that margin. Signs are counted likewise. A percentage is null where the mean size is within the margin. Agreement between methods doesn't show that they're right.", "quantities": [{"quantity": "the barrier from the lowest earlier minimum on the surface to the saddle, in eV", "methods_and_checks": ["Plane-wave PAW DFT on slabs in VASP 6.6.1, with no zero-point terms. A learned potential proposed the structures, r²SCAN+rVV10 converged them, and any other method is a single point on those. This sort of step missed our check against measurements. Against 4 measured apparent activation energies, of silanes with silica's OH and of water with Al–CH₃, with zero-point terms added, r²SCAN+rVV10 was off by 0.27 eV on average (31% of their mean size), and too low in 2. On the same structures the error was 0.26 eV (30%) in HSE06-D3(BJ), 0.28 eV (33%) in rev-vdW-DF2, 0.48 eV (56%) in RPBE. Of 5 differences over 0.3 eV between those cases, r²SCAN+rVV10 had the right sign in 3, and was off by 0.45 eV (55%) on average. One reference was measured in supercritical CO₂, and one is our slope through two measured rates. No barrier of a metal precursor, or on a nitride, was checked. As a rough test of energies, one molecule's ligand exchanges in r²SCAN+rVV10 released this share of a whole cycle's measured heat, which includes the film's condensation: 72% for Al₂O₃. These checks, and any counts of repeated searches, are from calculations in our DFT code, another code. On our DFT code's structures for 81 cases, VASP's barriers and energies differed from that code's by a mean 0.016 eV in r²SCAN+rVV10 (1.4% of their mean size), by 0.009 eV or less in HSE06-D3(BJ) and RPBE (under 1%), and by 0.031 eV in rev-vdW-DF2 (3%). In the 38 quickest of 64 cases that were repeated whole, r²SCAN+rVV10's values differed by a median 0.013 eV (1%). But three of those searches ended with another path or site, and had values up to fourfold, or 1.5 eV, apart. RPBE has no dispersion term, so can put a state that dispersion binds, as it does a large adsorbed molecule, far too high. The methods' agreement is therefore also counted without it. A value “on a cluster” is a hybrid's on the slab, corrected to the named method on a cluster that is cut from it, and so isn't independent of that hybrid's."], "members": [{"member": "Zr(NMe₂)₄", "r²SCAN+rVV10": 0.92, "HSE06-D3(BJ)": 1.02, "rev-vdW-DF2": 0.88, "RPBE": 1.1, "ωB97M-V on a cluster": 1.16}, {"member": "ZrCp(NMe₂)₃", "r²SCAN+rVV10": 0.74, "HSE06-D3(BJ)": 0.76, "rev-vdW-DF2": 0.69, "RPBE": 0.79, "ωB97M-V on a cluster": 0.89}], "agreement": {"margin": 0.03, "all methods but RPBE and ωB97M-V on a cluster": {"on_each_member's_sign": {"agree": 2, "disagree": 0}, "on_each_pair's_order": {"agree": 1, "disagree": 0}}, "all methods": {"on_each_member's_sign": {"agree": 2, "disagree": 0}, "on_each_pair's_order": {"agree": 1, "disagree": 0}}, "HSE06-D3(BJ) against r²SCAN+rVV10": {"on_each_member's_sign": {"agree": 2, "disagree": 0}, "on_each_pair's_order": {"agree": 1, "disagree": 0}, "mean_difference": 0.06, "mean_absolute_difference_as_percent_of_the_mean_size": 7.2, "mean_absolute_difference_in_changes_between_members_as_percent_of_their_mean_size": 44.4}, "rev-vdW-DF2 against r²SCAN+rVV10": {"on_each_member's_sign": {"agree": 2, "disagree": 0}, "on_each_pair's_order": {"agree": 1, "disagree": 0}, "mean_difference": -0.045, "mean_absolute_difference_as_percent_of_the_mean_size": 5.4, "mean_absolute_difference_in_changes_between_members_as_percent_of_their_mean_size": 5.6}, "RPBE against r²SCAN+rVV10": {"on_each_member's_sign": {"agree": 2, "disagree": 0}, "on_each_pair's_order": {"agree": 1, "disagree": 0}, "mean_difference": 0.115, "mean_absolute_difference_as_percent_of_the_mean_size": 13.9, "mean_absolute_difference_in_changes_between_members_as_percent_of_their_mean_size": 72.2}, "ωB97M-V on a cluster against r²SCAN+rVV10": {"on_each_member's_sign": {"agree": 2, "disagree": 0}, "on_each_pair's_order": {"agree": 1, "disagree": 0}, "mean_difference": 0.195, "mean_absolute_difference_as_percent_of_the_mean_size": 23.5, "mean_absolute_difference_in_changes_between_members_as_percent_of_their_mean_size": 50.0}}}, {"quantity": "the largest rise on the whole way from the reactants to the products, any desorption included, in eV", "methods_and_checks": ["Plane-wave PAW DFT on slabs in VASP 6.6.1, with no zero-point terms. A learned potential proposed the structures, r²SCAN+rVV10 converged them, and any other method is a single point on those. This sort of step missed our check against measurements. Against 4 measured apparent activation energies, of silanes with silica's OH and of water with Al–CH₃, with zero-point terms added, r²SCAN+rVV10 was off by 0.27 eV on average (31% of their mean size), and too low in 2. On the same structures the error was 0.26 eV (30%) in HSE06-D3(BJ), 0.28 eV (33%) in rev-vdW-DF2, 0.48 eV (56%) in RPBE. Of 5 differences over 0.3 eV between those cases, r²SCAN+rVV10 had the right sign in 3, and was off by 0.45 eV (55%) on average. One reference was measured in supercritical CO₂, and one is our slope through two measured rates. No barrier of a metal precursor, or on a nitride, was checked. As a rough test of energies, one molecule's ligand exchanges in r²SCAN+rVV10 released this share of a whole cycle's measured heat, which includes the film's condensation: 72% for Al₂O₃. These checks, and any counts of repeated searches, are from calculations in our DFT code, another code. On our DFT code's structures for 81 cases, VASP's barriers and energies differed from that code's by a mean 0.016 eV in r²SCAN+rVV10 (1.4% of their mean size), by 0.009 eV or less in HSE06-D3(BJ) and RPBE (under 1%), and by 0.031 eV in rev-vdW-DF2 (3%). In the 38 quickest of 64 cases that were repeated whole, r²SCAN+rVV10's values differed by a median 0.013 eV (1%). But three of those searches ended with another path or site, and had values up to fourfold, or 1.5 eV, apart. RPBE has no dispersion term, so can put a state that dispersion binds, as it does a large adsorbed molecule, far too high. The methods' agreement is therefore also counted without it. A value “on a cluster” is a hybrid's on the slab, corrected to the named method on a cluster that is cut from it, and so isn't independent of that hybrid's."], "members": [{"member": "Zr(NMe₂)₄", "r²SCAN+rVV10": 1.25, "HSE06-D3(BJ)": 1.12, "rev-vdW-DF2": 1.06, "RPBE": 1.1, "ωB97M-V on a cluster": 1.16}, {"member": "ZrCp(NMe₂)₃", "r²SCAN+rVV10": 0.95, "HSE06-D3(BJ)": 0.79, "rev-vdW-DF2": 0.8, "RPBE": 1.09, "ωB97M-V on a cluster": 0.89}], "agreement": {"margin": 0.03, "all methods but RPBE and ωB97M-V on a cluster": {"on_each_member's_sign": {"agree": 2, "disagree": 0}, "on_each_pair's_order": {"agree": 1, "disagree": 0}}, "all methods": {"on_each_member's_sign": {"agree": 2, "disagree": 0}, "on_each_pair's_order": {"agree": 0, "disagree": 0, "too_close_to_tell": 1}}, "HSE06-D3(BJ) against r²SCAN+rVV10": {"on_each_member's_sign": {"agree": 2, "disagree": 0}, "on_each_pair's_order": {"agree": 1, "disagree": 0}, "mean_difference": -0.145, "mean_absolute_difference_as_percent_of_the_mean_size": 13.2, "mean_absolute_difference_in_changes_between_members_as_percent_of_their_mean_size": 10.0}, "rev-vdW-DF2 against r²SCAN+rVV10": {"on_each_member's_sign": {"agree": 2, "disagree": 0}, "on_each_pair's_order": {"agree": 1, "disagree": 0}, "mean_difference": -0.17, "mean_absolute_difference_as_percent_of_the_mean_size": 15.5, "mean_absolute_difference_in_changes_between_members_as_percent_of_their_mean_size": 13.3}, "RPBE against r²SCAN+rVV10": {"on_each_member's_sign": {"agree": 2, "disagree": 0}, "on_each_pair's_order": {"agree": 0, "disagree": 0, "too_close_to_tell": 1}, "mean_difference": -0.005, "mean_absolute_difference_as_percent_of_the_mean_size": 13.2, "mean_absolute_difference_in_changes_between_members_as_percent_of_their_mean_size": 96.7}, "ωB97M-V on a cluster against r²SCAN+rVV10": {"on_each_member's_sign": {"agree": 2, "disagree": 0}, "on_each_pair's_order": {"agree": 1, "disagree": 0}, "mean_difference": -0.075, "mean_absolute_difference_as_percent_of_the_mean_size": 6.8, "mean_absolute_difference_in_changes_between_members_as_percent_of_their_mean_size": 10.0}}}, {"quantity": "the saddle's energy from the gas, in eV", "methods_and_checks": ["Plane-wave PAW DFT on slabs in VASP 6.6.1, with no zero-point terms. A learned potential proposed the structures, r²SCAN+rVV10 converged them, and any other method is a single point on those. This sort of step missed our check against measurements. Against 4 measured apparent activation energies, of silanes with silica's OH and of water with Al–CH₃, with zero-point terms added, r²SCAN+rVV10 was off by 0.27 eV on average (31% of their mean size), and too low in 2. On the same structures the error was 0.26 eV (30%) in HSE06-D3(BJ), 0.28 eV (33%) in rev-vdW-DF2, 0.48 eV (56%) in RPBE. Of 5 differences over 0.3 eV between those cases, r²SCAN+rVV10 had the right sign in 3, and was off by 0.45 eV (55%) on average. One reference was measured in supercritical CO₂, and one is our slope through two measured rates. No barrier of a metal precursor, or on a nitride, was checked. As a rough test of energies, one molecule's ligand exchanges in r²SCAN+rVV10 released this share of a whole cycle's measured heat, which includes the film's condensation: 72% for Al₂O₃. These checks, and any counts of repeated searches, are from calculations in our DFT code, another code. On our DFT code's structures for 81 cases, VASP's barriers and energies differed from that code's by a mean 0.016 eV in r²SCAN+rVV10 (1.4% of their mean size), by 0.009 eV or less in HSE06-D3(BJ) and RPBE (under 1%), and by 0.031 eV in rev-vdW-DF2 (3%). In the 38 quickest of 64 cases that were repeated whole, r²SCAN+rVV10's values differed by a median 0.013 eV (1%). But three of those searches ended with another path or site, and had values up to fourfold, or 1.5 eV, apart. RPBE has no dispersion term, so can put a state that dispersion binds, as it does a large adsorbed molecule, far too high. The methods' agreement is therefore also counted without it. A value “on a cluster” is a hybrid's on the slab, corrected to the named method on a cluster that is cut from it, and so isn't independent of that hybrid's."], "members": [{"member": "Zr(NMe₂)₄", "r²SCAN+rVV10": -0.06, "HSE06-D3(BJ)": 0.06, "rev-vdW-DF2": 0.02, "RPBE": 0.81, "ωB97M-V on a cluster": 0.22}, {"member": "ZrCp(NMe₂)₃", "r²SCAN+rVV10": 0.02, "HSE06-D3(BJ)": 0.18, "rev-vdW-DF2": 0.12, "RPBE": 1.09, "ωB97M-V on a cluster": 0.22}], "agreement": {"margin": 0.03, "all methods but RPBE and ωB97M-V on a cluster": {"on_each_member's_sign": {"agree": 0, "disagree": 1, "too_close_to_tell": 1}, "on_each_pair's_order": {"agree": 1, "disagree": 0}}, "all methods": {"on_each_member's_sign": {"agree": 0, "disagree": 1, "too_close_to_tell": 1}, "on_each_pair's_order": {"agree": 0, "disagree": 0, "too_close_to_tell": 1}}, "HSE06-D3(BJ) against r²SCAN+rVV10": {"on_each_member's_sign": {"agree": 0, "disagree": 1, "too_close_to_tell": 1}, "on_each_pair's_order": {"agree": 1, "disagree": 0}, "mean_difference": 0.14, "mean_absolute_difference_as_percent_of_the_mean_size": 350.0, "mean_absolute_difference_in_changes_between_members_as_percent_of_their_mean_size": 50.0}, "rev-vdW-DF2 against r²SCAN+rVV10": {"on_each_member's_sign": {"agree": 0, "disagree": 0, "too_close_to_tell": 2}, "on_each_pair's_order": {"agree": 1, "disagree": 0}, "mean_difference": 0.09, "mean_absolute_difference_as_percent_of_the_mean_size": 225.0, "mean_absolute_difference_in_changes_between_members_as_percent_of_their_mean_size": 25.0}, "RPBE against r²SCAN+rVV10": {"on_each_member's_sign": {"agree": 0, "disagree": 1, "too_close_to_tell": 1}, "on_each_pair's_order": {"agree": 1, "disagree": 0}, "mean_difference": 0.97, "mean_absolute_difference_as_percent_of_the_mean_size": 2425.0, "mean_absolute_difference_in_changes_between_members_as_percent_of_their_mean_size": 250.0}, "ωB97M-V on a cluster against r²SCAN+rVV10": {"on_each_member's_sign": {"agree": 0, "disagree": 1, "too_close_to_tell": 1}, "on_each_pair's_order": {"agree": 0, "disagree": 0, "too_close_to_tell": 1}, "mean_difference": 0.24, "mean_absolute_difference_as_percent_of_the_mean_size": 600.0, "mean_absolute_difference_in_changes_between_members_as_percent_of_their_mean_size": 100.0}}}, {"quantity": "the adsorption energy, in eV", "methods_and_checks": ["Plane-wave PAW DFT on slabs in VASP 6.6.1, with no zero-point terms. A learned potential proposed the structures, r²SCAN+rVV10 converged them, and any other method is a single point on those. This sort of step missed our check against measurements. Against 4 measured apparent activation energies, of silanes with silica's OH and of water with Al–CH₃, with zero-point terms added, r²SCAN+rVV10 was off by 0.27 eV on average (31% of their mean size), and too low in 2. On the same structures the error was 0.26 eV (30%) in HSE06-D3(BJ), 0.28 eV (33%) in rev-vdW-DF2, 0.48 eV (56%) in RPBE. Of 5 differences over 0.3 eV between those cases, r²SCAN+rVV10 had the right sign in 3, and was off by 0.45 eV (55%) on average. One reference was measured in supercritical CO₂, and one is our slope through two measured rates. No barrier of a metal precursor, or on a nitride, was checked. As a rough test of energies, one molecule's ligand exchanges in r²SCAN+rVV10 released this share of a whole cycle's measured heat, which includes the film's condensation: 72% for Al₂O₃. These checks, and any counts of repeated searches, are from calculations in our DFT code, another code. On our DFT code's structures for 81 cases, VASP's barriers and energies differed from that code's by a mean 0.016 eV in r²SCAN+rVV10 (1.4% of their mean size), by 0.009 eV or less in HSE06-D3(BJ) and RPBE (under 1%), and by 0.031 eV in rev-vdW-DF2 (3%). In the 38 quickest of 64 cases that were repeated whole, r²SCAN+rVV10's values differed by a median 0.013 eV (1%). But three of those searches ended with another path or site, and had values up to fourfold, or 1.5 eV, apart. RPBE has no dispersion term, so can put a state that dispersion binds, as it does a large adsorbed molecule, far too high. The methods' agreement is therefore also counted without it. A value “on a cluster” is a hybrid's on the slab, corrected to the named method on a cluster that is cut from it, and so isn't independent of that hybrid's."], "members": [{"member": "Zr(NMe₂)₄", "note": "In its adsorbed state a bond of the surface's own has already changed.", "r²SCAN+rVV10": -0.97, "HSE06-D3(BJ)": -0.96, "rev-vdW-DF2": -0.86, "RPBE": -0.29, "ωB97M-V on a cluster": -0.94}, {"member": "ZrCp(NMe₂)₃", "r²SCAN+rVV10": -0.71, "HSE06-D3(BJ)": -0.58, "rev-vdW-DF2": -0.58, "RPBE": 0.3, "ωB97M-V on a cluster": -0.67}], "agreement": {"margin": 0.03, "all methods but RPBE and ωB97M-V on a cluster": {"on_each_member's_sign": {"agree": 2, "disagree": 0}, "on_each_pair's_order": {"agree": 1, "disagree": 0}}, "all methods": {"on_each_member's_sign": {"agree": 1, "disagree": 1}, "on_each_pair's_order": {"agree": 1, "disagree": 0}}, "HSE06-D3(BJ) against r²SCAN+rVV10": {"on_each_member's_sign": {"agree": 2, "disagree": 0}, "on_each_pair's_order": {"agree": 1, "disagree": 0}, "mean_difference": 0.07, "mean_absolute_difference_as_percent_of_the_mean_size": 8.3, "mean_absolute_difference_in_changes_between_members_as_percent_of_their_mean_size": 46.2}, "rev-vdW-DF2 against r²SCAN+rVV10": {"on_each_member's_sign": {"agree": 2, "disagree": 0}, "on_each_pair's_order": {"agree": 1, "disagree": 0}, "mean_difference": 0.12, "mean_absolute_difference_as_percent_of_the_mean_size": 14.3, "mean_absolute_difference_in_changes_between_members_as_percent_of_their_mean_size": 7.7}, "RPBE against r²SCAN+rVV10": {"on_each_member's_sign": {"agree": 1, "disagree": 1}, "on_each_pair's_order": {"agree": 1, "disagree": 0}, "mean_difference": 0.845, "mean_absolute_difference_as_percent_of_the_mean_size": 100.6, "mean_absolute_difference_in_changes_between_members_as_percent_of_their_mean_size": 126.9}, "ωB97M-V on a cluster against r²SCAN+rVV10": {"on_each_member's_sign": {"agree": 2, "disagree": 0}, "on_each_pair's_order": {"agree": 1, "disagree": 0}, "mean_difference": 0.035, "mean_absolute_difference_as_percent_of_the_mean_size": 4.2, "mean_absolute_difference_in_changes_between_members_as_percent_of_their_mean_size": 3.8}}}, {"quantity": "the reaction energy, in eV", "methods_and_checks": ["Plane-wave PAW DFT on slabs in VASP 6.6.1, with no zero-point terms. A learned potential proposed the structures, r²SCAN+rVV10 converged them, and any other method is a single point on those. This sort of step missed our check against measurements. Against 4 measured apparent activation energies, of silanes with silica's OH and of water with Al–CH₃, with zero-point terms added, r²SCAN+rVV10 was off by 0.27 eV on average (31% of their mean size), and too low in 2. On the same structures the error was 0.26 eV (30%) in HSE06-D3(BJ), 0.28 eV (33%) in rev-vdW-DF2, 0.48 eV (56%) in RPBE. Of 5 differences over 0.3 eV between those cases, r²SCAN+rVV10 had the right sign in 3, and was off by 0.45 eV (55%) on average. One reference was measured in supercritical CO₂, and one is our slope through two measured rates. No barrier of a metal precursor, or on a nitride, was checked. As a rough test of energies, one molecule's ligand exchanges in r²SCAN+rVV10 released this share of a whole cycle's measured heat, which includes the film's condensation: 72% for Al₂O₃. These checks, and any counts of repeated searches, are from calculations in our DFT code, another code. On our DFT code's structures for 81 cases, VASP's barriers and energies differed from that code's by a mean 0.016 eV in r²SCAN+rVV10 (1.4% of their mean size), by 0.009 eV or less in HSE06-D3(BJ) and RPBE (under 1%), and by 0.031 eV in rev-vdW-DF2 (3%). In the 38 quickest of 64 cases that were repeated whole, r²SCAN+rVV10's values differed by a median 0.013 eV (1%). But three of those searches ended with another path or site, and had values up to fourfold, or 1.5 eV, apart. RPBE has no dispersion term, so can put a state that dispersion binds, as it does a large adsorbed molecule, far too high. The methods' agreement is therefore also counted without it. A value “on a cluster” is a hybrid's on the slab, corrected to the named method on a cluster that is cut from it, and so isn't independent of that hybrid's."], "members": [{"member": "Zr(NMe₂)₄", "note": "In RPBE another of its products lies lower.", "r²SCAN+rVV10": -0.02, "HSE06-D3(BJ)": -0.03, "rev-vdW-DF2": -0.02, "RPBE": -0.39}, {"member": "ZrCp(NMe₂)₃", "r²SCAN+rVV10": -0.04, "HSE06-D3(BJ)": -0.07, "rev-vdW-DF2": -0.06, "RPBE": -0.5}], "agreement": {"margin": 0.03, "all methods but RPBE": {"on_each_member's_sign": {"agree": 1, "disagree": 0, "too_close_to_tell": 1}, "on_each_pair's_order": {"agree": 0, "disagree": 0, "too_close_to_tell": 1}}, "all methods": {"on_each_member's_sign": {"agree": 1, "disagree": 0, "too_close_to_tell": 1}, "on_each_pair's_order": {"agree": 0, "disagree": 0, "too_close_to_tell": 1}}, "HSE06-D3(BJ) against r²SCAN+rVV10": {"on_each_member's_sign": {"agree": 1, "disagree": 0, "too_close_to_tell": 1}, "on_each_pair's_order": {"agree": 0, "disagree": 0, "too_close_to_tell": 1}, "mean_difference": -0.02, "mean_absolute_difference_as_percent_of_the_mean_size": null, "mean_absolute_difference_in_changes_between_members_as_percent_of_their_mean_size": null}, "rev-vdW-DF2 against r²SCAN+rVV10": {"on_each_member's_sign": {"agree": 1, "disagree": 0, "too_close_to_tell": 1}, "on_each_pair's_order": {"agree": 0, "disagree": 0, "too_close_to_tell": 1}, "mean_difference": -0.01, "mean_absolute_difference_as_percent_of_the_mean_size": null, "mean_absolute_difference_in_changes_between_members_as_percent_of_their_mean_size": null}, "RPBE against r²SCAN+rVV10": {"on_each_member's_sign": {"agree": 1, "disagree": 0, "too_close_to_tell": 1}, "on_each_pair's_order": {"agree": 0, "disagree": 0, "too_close_to_tell": 1}, "mean_difference": -0.415, "mean_absolute_difference_as_percent_of_the_mean_size": null, "mean_absolute_difference_in_changes_between_members_as_percent_of_their_mean_size": null}}}]}